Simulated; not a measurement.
{"formula": "NaB3O5", "space_group": "Pna2_1", "property": "relaxed structure and formation energy", "method": {"name": "r²SCAN", "program": "dft", "known_error": "On oxides and halides in our tests, it missed measured formation enthalpies by 0.07 eV per atom and volumes by 1% on average. Its competing phases and elements may have used any of our builds. Put on one zero, their energies agreed within 0.13 meV per atom in nine of ten, but about one magnetic run in fifty ended in another state."}, "notes": ["A learned potential took the relaxation's first steps, and DFT finished it. No distortion of lower symmetry was looked for, except any that an order of spins or orbitals brings, so the crystal may be unstable against one.", "The hull is built from a list of measured and predicted phases of these elements, in the same method. Most of those were relaxed by a learned potential and then loosely by DFT, which in a few left the potential's cell as it was.", "A label such as B1 counts that element's sites, in the structure's order.", "The formation energy is relative to bcc Na, α-rhombohedral B and O₂ molecules.", "The gap in r²SCAN is typically 20 to 30% too narrow, by our tests."], "structure": {"cell": {"a": 9.095, "b": 7.864, "c": 4.892}, "sites": [["Na", "4a", 0.0865, 0.0702, 0], ["B", "4a", 0.0006, 0.3538, 0.3346], ["B", "4a", 0.163, 0.7494, 0.1845], ["B", "4a", 0.1898, 0.4536, 0.0079], ["O", "4a", 0.0481, 0.7793, 1.001], ["O", "4a", 0.0818, 0.5045, 0.8052], ["O", "4a", 0.126, 0.3246, 0.1906], ["O", "4a", 0.181, 0.8815, 0.3655], ["O", "4a", 0.2385, 0.601, 0.1776]], "relaxed_in": "r²SCAN", "before_relaxation": {"source": "a calculated one from the Open Quantum Materials Database", "space_group": "Pna2_1", "cell": {"a": 8.779, "b": 7.815, "c": 5.05}, "sites": [["Na", "4a", 0.0843, 0.0647, 0], ["B", "4a", 0, 0.3541, 0.3285], ["B", "4a", 0.1635, 0.7433, 0.18], ["B", "4a", 0.193, 0.4474, 0.0043], ["O", "4a", 0.0507, 0.7778, 0.9924], ["O", "4a", 0.0799, 0.498, 0.8065], ["O", "4a", 0.1273, 0.3186, 0.1832], ["O", "4a", 0.1749, 0.8731, 0.3647], ["O", "4a", 0.2448, 0.5952, 0.1709]]}}, "values": {"formation_energy_eV_per_atom": -2.553, "energy_above_hull_meV_per_atom": 5, "cohesive_energy_eV_per_atom": 6.31, "band_gap_eV": 6.82, "gap_is_direct": false, "least_direct_gap_eV": 6.86, "density_g_per_cm3": 2.57, "volume_Å3_per_atom": 9.72, "magnetic_order": "none", "dimensions_of_bonding": 3, "is_polar": true, "nearest_neighbours_Å": {"B–O": 1.35, "Na–O": 2.24}, "neighbours": {"Na": "5 O at 2.24 to 2.55 Å [2 more O at 2.98 Å]", "B1 and B2": "3 O at 1.35 to 1.40 Å", "B3": "4 O at 1.45 to 1.49 Å", "O1, O3 and O5": "2 B at 1.35 to 1.49 Å (119 to 122° apart) and 1 Na at 2.24 to 2.31 Å", "O2": "2 B at 1.35 and 1.45 Å (122° apart)", "O4": "2 B at 1.37 and 1.48 Å (133° apart) and 2 Na at 2.48 and 2.55 Å"}, "shortest_distances_of_other_pairs_Å": {"Na–B": 2.77, "Na–Na": 3.11}, "lowest_mixture_of_other_formulas": [{"formula": "Na2B8O13", "space_group": "P2_1/c", "share_of_atoms": 0.511, "formation_energy_eV_per_atom": -2.567, "structure_is_from": "the Materials Project"}, {"formula": "Na3B7O12", "space_group": "P-1", "share_of_atoms": 0.489, "formation_energy_eV_per_atom": -2.548, "structure_is_from": "the Materials Project"}], "energy_above_that_mixture_meV_per_atom": 5}, "measured": ["Measured on (Na2O)0.25(B2O3)0.75 (alloy, amorphous): density 2.266 g/cm³ (annealed glass, batch composition, Archimedes in kerosene).", "Measured on NaB3O5 (monoclinic, P21/c): formation enthalpy -2299.1 kJ/mol, or -2.6476 eV/atom (298 K).", "Measured on Na2B6O10 (phase not stated): formation enthalpy -1101.4 kcal/mol (298 K).", "Measured on NaB3O5 (P21/c): volume 11.12 Å³/atom (diffraction)."], "notes_on_the_results": {"notes": ["Through its 5 O, Na shares an edge with 1 B, and corners with 2 Na (Na–O–Na 76°) and 8 B. Through its 3 O, B1 shares corners with 2 Na and 3 B (B–O–B 119 to 122°). Through its 3 O, B2 shares an edge with 1 Na, and corners with 2 Na and 3 B (B–O–B 119 to 133°). Through its 4 O, B3 shares corners with 4 Na and 4 B (B–O–B 122 to 133°).", "Another structure of this formula, in space group P2_1/c, lies 1 meV per atom below the crystal, which counts as a tie, and its volume is about 14% larger.", "No moments survive from a start with parallel spins.", "The band gap is indirect, from the zone-boundary point k = (0, 0.5, 0) to Γ. The least direct gap lies at Γ. Here k is in the reciprocal axes of the conventional cell."]}, "run_times": {"relaxation_and_ground_state": ["The learned potential PET-MAD, first guess at the structure, which DFT may not use (36 atoms): 18 s on 4 vCPUs (AMD EPYC).", "r²SCAN single point, 2 runs (36 atoms): 12 s (108 k-points) and 22 s (45 k-points, spin-polarised) on 16 vCPUs.", "r²SCAN relaxation (36 atoms, 45 k-points, 6 steps): 8 s on 16 vCPUs (AMD EPYC).", "r²SCAN single point with band energies, 2 runs (36 atoms, 45 k-points): 14 s (bands at 8 k-points) and 16 s (bands at 55 k-points) on 16 vCPUs (Intel Xeon).", "Together these used 20 vCPU-minutes."]}}